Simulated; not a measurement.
{"material": "K(110) on W₂B(101) (CuAl₂ structure)", "family": "metal films on borides", "design": {"metal": "K(110)", "substrate": "W2B(101)"}, "interface": "K(110) on W₂B(101) (CuAl₂ structure)", "metal_structure": "bcc", "model": "A clean film on a clean face, at 0 K. It is strained to a common cell with at least six of its atoms to a layer, and never to a smaller one or a multiple of that, even where the two lattices match, so it usually meets the face at many different sites. The work of adhesion is the work to part them, or twice the metal's surface energy if that is less. The contact angle follows from it by the Young–Dupré equation.", "method": "r²SCAN+rVV10 with PAW at 450 eV, in the DFT code. The learned potential PET-MAD searched for the face's reconstruction and the film's placing, and DFT relaxed the lowest that it found, with the ceramic's lower half held and the film's outer layers rigid. There is no dipole correction. Each material's crystal and surface energy, and an insulator's band edges, were calculated once beforehand, and aren't among this design's timed runs.", "check_against_measurements": {"summary": "The work of adhesion was compared with published wetting, mostly read at second hand (Samsonov 1973, Passerone 2006 and 2007, and others). Nearly all is of liquid drops, whose works were divided by 0.78, the median ratio of the liquids' measured tensions to the calculated surface energies. On 18 pairs, changes were 1.21 J/m² off, against 1.36 for predicting none. All 18 were calculated to wet fully, though 13 were measured at over 90°, perhaps on oxidised faces. Each value is then twice the metal's surface energy, whatever the substrate. With one disputed pair, Cu on TiB₂, the method is no better than predicting no change. The height is unchecked. Those pairs are all on TiB₂, ZrB₂ and HfB₂, so the other borides are unchecked, as are films of Sb, Bi and compounds.", "properties": {"work of adhesion": {"bar": "missed, with an error in a change of 1.21 J/m² where at most 0.45 was allowed, and 55% of signs right where 80% were needed", "least_change_taken_as_resolved": "1.3 J/m²"}}}, "caution": "Some of these results are doubtful; see the notes after them.", "work_of_adhesion_J_per_m2": 0.26, "work_to_part_J_per_m2": 1.27, "work_to_part_before_sides_relax_J_per_m2": 1.33, "work_to_part_by_PET_MAD_J_per_m2": 0.9, "given_back_as_sides_relax_J_per_m2": {"film": 0.02, "ceramic": 0.04}, "contact_angle_degrees": 0, "metal_surface_energy_J_per_m2": 0.13, "ceramic_surface_energy_mean_of_both_faces_J_per_m2": 3.9, "first_layer_above_highest_ceramic_atom_angstrom": 2.53, "first_layer_to_nearest_ceramic_atom": {"K–W": {"least_angstrom": 3.52, "mean_angstrom": 3.52, "film_atoms": 6, "film_atoms_near_the_least": 6, "near_means_within_angstrom": 0.35}, "K–B": {"least_angstrom": 3.04, "mean_angstrom": 3.04, "film_atoms": 6, "film_atoms_near_the_least": 6, "near_means_within_angstrom": 0.35}}, "in_the_top_angstrom_of_a_cell_of_the_bare_face": "2 W and 1 B", "area_angstrom2": 121.6, "film_principal_strains": [0.0662, -0.0433], "angle_as_laid_between_film_shortest_in_plane_bond_and_face_shortest_repeat_degrees": 0.0, "k_mesh": [6, 1, 1], "crystals": ["W₂B is indexed in I4/mcm, with a = 5.551 Å, c = 4.748 Å, as DFT relaxed it. It started from the Crystallography Open Database's entry 1511333, which PET-MAD relaxed first."], "structure_relaxed_by_PET_MAD": {"cell_angstrom": [[4.587, 0.0, 0.0], [1.802, 26.517, 0.0], [0.0, 0.0, 34.457]], "elements": ["W", "W", "W", "W", "W", "W", "B", "B", "B", "B", "B", "B", "W", "W", "W", "W", "W", "W", "W", "W", "W", "W", "W", "W", "B", "B", "B", "B", "B", "B", "W", "W", "W", "W", "W", "W", "W", "W", "W", "W", "W", "W", "B", "B", "B", "B", "B", "B", "W", "W", "W", "W", "W", "W", "W", "W", "W", "W", "W", "W", "B", "B", "B", "B", "B", "B", "W", "W", "W", "W", "W", "W", "W", "W", "W", "W", "W", "W", "B", "B", "B", "B", "B", "B", "W", "W", "W", "W", "W", "W", "W", "W", "W", "W", "W", "W", "B", "B", "B", "B", "B", "B", "W", "W", "W", "W", "W", "W", "K", "K", "K", "K", "K", "K", "K", "K", "K", "K", "K", "K", "K", "K", "K", "K", "K", "K", "K", "K", "K", "K", "K", "K"], "positions_angstrom": [[2.507, 3.834, 5.5], [1.278, 8.253, 5.5], [4.636, 12.673, 5.5], [3.408, 17.092, 5.5], [2.179, 21.512, 5.5], [5.537, 25.932, 5.5], [0.29, 3.282, 5.567], [3.648, 7.701, 5.567], [2.42, 12.121, 5.567], [1.191, 16.54, 5.567], [4.549, 20.96, 5.567], [3.32, 25.38, 5.567], [1.369, 1.168, 5.92], [4.728, 5.588, 5.92], [3.499, 10.007, 5.92], [2.27, 14.427, 5.92], [5.629, 18.846, 5.92], [4.4, 23.266, 5.92], [3.676, 1.873, 7.037], [2.447, 6.293, 7.037], [1.218, 10.713, 7.037], [4.576, 15.132, 7.037], [3.348, 19.552, 7.037], [2.119, 23.971, 7.037], [3.623, 4.243, 7.468], [2.394, 8.662, 7.468], [1.165, 13.082, 7.468], [4.523, 17.501, 7.468], [3.295, 21.921, 7.468], [2.066, 26.34, 7.468], [1.34, 3.646, 7.722], [4.699, 8.066, 7.722], [3.47, 12.485, 7.722], [2.241, 16.905, 7.722], [5.6, 21.324, 7.722], [4.371, 25.744, 7.722], [1.353, 1.282, 8.917], [4.712, 5.702, 8.917], [3.483, 10.122, 8.917], [2.254, 14.541, 8.917], [5.613, 18.961, 8.917], [4.384, 23.38, 8.917], [3.645, 0.716, 9.205], [2.416, 5.136, 9.205], [1.187, 9.555, 9.205], [4.546, 13.975, 9.205], [3.317, 18.394, 9.205], [2.088, 22.814, 9.205], [3.569, 3.076, 9.494], [2.34, 7.495, 9.494], [1.111, 11.915, 9.494], [4.47, 16.334, 9.494], [3.241, 20.754, 9.494], [2.012, 25.174, 9.494], [1.269, 3.712, 10.737], [4.627, 8.133, 10.737], [3.399, 12.553, 10.737], [2.17, 16.972, 10.737], [5.528, 21.391, 10.737], [4.3, 25.81, 10.737], [2.418, 1.637, 11.049], [1.187, 6.058, 11.052], [4.543, 10.48, 11.055], [3.314, 14.899, 11.058], [2.088, 19.317, 11.052], [5.447, 23.736, 11.05], [0.127, 1.064, 11.31], [3.485, 5.483, 11.31], [2.255, 9.902, 11.31], [1.026, 14.321, 11.311], [4.386, 18.742, 11.31], [3.157, 23.162, 11.31], [3.499, 3.131, 12.526], [2.271, 7.551, 12.528], [1.045, 11.971, 12.53], [4.404, 16.391, 12.529], [3.173, 20.811, 12.527], [1.943, 25.23, 12.526], [1.185, 2.544, 12.775], [4.545, 6.961, 12.774], [3.32, 11.379, 12.772], [2.092, 15.799, 12.771], [5.447, 20.221, 12.773], [4.216, 24.641, 12.774], [2.384, 0.503, 13.205], [1.156, 4.922, 13.207], [4.514, 9.341, 13.208], [3.287, 13.759, 13.21], [2.058, 18.181, 13.207], [5.414, 22.601, 13.206], [0.088, 1.174, 14.373], [3.447, 5.593, 14.375], [2.218, 10.014, 14.376], [0.991, 14.436, 14.375], [4.348, 18.856, 14.373], [3.117, 23.274, 14.372], [4.599, 3.49, 14.658], [3.369, 7.91, 14.66], [2.138, 12.332, 14.668], [5.499, 16.754, 14.663], [4.269, 21.172, 14.66], [3.042, 25.59, 14.658], [2.385, 2.977, 14.749], [1.154, 7.4, 14.75], [4.512, 11.817, 14.75], [3.284, 16.241, 14.75], [2.054, 20.661, 14.749], [5.413, 25.08, 14.748], [4.597, 39.979, 17.388], [10.316, 35.49, 17.392], [7.026, 31.078, 17.382], [8.224, 26.687, 17.391], [4.844, 22.311, 17.376], [7.924, 44.419, 17.382], [7.458, 41.965, 21.381], [5.328, 37.633, 21.499], [7.692, 33.301, 21.388], [4.99, 28.846, 21.285], [6.673, 24.361, 21.305], [3.864, 19.869, 21.365], [6.798, 39.709, 25.208], [8.791, 35.29, 25.208], [6.198, 30.87, 25.208], [8.191, 26.45, 25.208], [5.597, 22.031, 25.208], [9.392, 44.129, 25.208], [8.095, 41.919, 28.956], [5.501, 37.5, 28.956], [7.494, 33.08, 28.956], [4.9, 28.66, 28.956], [6.894, 24.241, 28.956], [4.3, 19.821, 28.956]]}, "structure_relaxed_by_DFT": {"cell_angstrom": [[4.587, 0.0, 0.0], [1.802, 26.517, 0.0], [0.0, 0.0, 34.457]], "elements": ["W", "W", "W", "W", "W", "W", "B", "B", "B", "B", "B", "B", "W", "W", "W", "W", "W", "W", "W", "W", "W", "W", "W", "W", "B", "B", "B", "B", "B", "B", "W", "W", "W", "W", "W", "W", "W", "W", "W", "W", "W", "W", "B", "B", "B", "B", "B", "B", "W", "W", "W", "W", "W", "W", "W", "W", "W", "W", "W", "W", "B", "B", "B", "B", "B", "B", "W", "W", "W", "W", "W", "W", "W", "W", "W", "W", "W", "W", "B", "B", "B", "B", "B", "B", "W", "W", "W", "W", "W", "W", "W", "W", "W", "W", "W", "W", "B", "B", "B", "B", "B", "B", "W", "W", "W", "W", "W", "W", "K", "K", "K", "K", "K", "K", "K", "K", "K", "K", "K", "K", "K", "K", "K", "K", "K", "K", "K", "K", "K", "K", "K", "K"], "positions_angstrom": [[2.507, 3.834, 5.5], [1.278, 8.253, 5.5], [4.636, 12.673, 5.5], [3.408, 17.092, 5.5], [2.179, 21.512, 5.5], [5.537, 25.932, 5.5], [0.29, 3.282, 5.567], [3.648, 7.701, 5.567], [2.42, 12.121, 5.567], [1.191, 16.54, 5.567], [4.549, 20.96, 5.567], [3.32, 25.38, 5.567], [1.369, 1.168, 5.92], [4.728, 5.588, 5.92], [3.499, 10.007, 5.92], [2.27, 14.427, 5.92], [5.629, 18.846, 5.92], [4.4, 23.266, 5.92], [3.676, 1.873, 7.037], [2.447, 6.293, 7.037], [1.218, 10.713, 7.037], [4.576, 15.132, 7.037], [3.348, 19.552, 7.037], [2.119, 23.971, 7.037], [3.623, 4.243, 7.468], [2.394, 8.662, 7.468], [1.165, 13.082, 7.468], [4.523, 17.501, 7.468], [3.295, 21.921, 7.468], [2.066, 26.34, 7.468], [1.34, 3.646, 7.722], [4.699, 8.066, 7.722], [3.47, 12.485, 7.722], [2.241, 16.905, 7.722], [5.6, 21.324, 7.722], [4.371, 25.744, 7.722], [1.353, 1.282, 8.917], [4.712, 5.702, 8.917], [3.483, 10.122, 8.917], [2.254, 14.541, 8.917], [5.613, 18.961, 8.917], [4.384, 23.38, 8.917], [3.645, 0.716, 9.205], [2.416, 5.136, 9.205], [1.187, 9.555, 9.205], [4.546, 13.975, 9.205], [3.317, 18.394, 9.205], [2.088, 22.814, 9.205], [3.569, 3.076, 9.494], [2.34, 7.495, 9.494], [1.111, 11.915, 9.494], [4.47, 16.334, 9.494], [3.241, 20.754, 9.494], [2.012, 25.174, 9.494], [1.267, 3.701, 10.741], [4.626, 8.12, 10.741], [3.397, 12.54, 10.741], [2.168, 16.96, 10.741], [5.526, 21.379, 10.741], [4.297, 25.799, 10.741], [2.441, 1.612, 10.994], [1.212, 6.032, 10.994], [4.571, 10.451, 10.994], [3.343, 14.87, 10.994], [2.114, 19.29, 10.993], [5.472, 23.71, 10.993], [0.14, 1.098, 11.312], [3.498, 5.517, 11.312], [2.27, 9.937, 11.312], [1.041, 14.357, 11.312], [4.4, 18.776, 11.312], [3.171, 23.196, 11.312], [3.457, 3.129, 12.495], [2.229, 7.549, 12.495], [1.0, 11.969, 12.495], [4.358, 16.388, 12.495], [3.129, 20.808, 12.494], [1.9, 25.227, 12.494], [1.123, 2.602, 12.874], [4.482, 7.021, 12.874], [3.253, 11.441, 12.875], [2.024, 15.861, 12.874], [5.381, 20.281, 12.875], [4.153, 24.7, 12.875], [2.375, 0.535, 13.16], [1.146, 4.954, 13.16], [4.506, 9.373, 13.16], [3.277, 13.794, 13.161], [2.047, 18.213, 13.16], [5.406, 22.633, 13.16], [0.069, 1.121, 14.334], [3.428, 5.541, 14.334], [2.2, 9.96, 14.334], [0.971, 14.379, 14.335], [4.329, 18.799, 14.335], [3.1, 23.218, 14.335], [4.659, 3.414, 14.52], [3.431, 7.834, 14.521], [2.204, 12.254, 14.523], [5.562, 16.674, 14.526], [4.332, 21.094, 14.525], [3.103, 25.513, 14.522], [2.412, 2.964, 14.764], [1.184, 7.383, 14.764], [4.544, 11.802, 14.765], [3.315, 16.225, 14.764], [2.086, 20.644, 14.763], [5.443, 25.063, 14.764], [4.436, 39.965, 17.294], [10.223, 35.5, 17.302], [6.851, 31.076, 17.305], [8.093, 26.676, 17.303], [4.763, 22.284, 17.295], [7.807, 44.402, 17.289], [7.484, 42.081, 21.374], [5.316, 37.667, 21.405], [7.654, 33.239, 21.34], [4.953, 28.808, 21.312], [6.616, 24.383, 21.312], [3.708, 19.966, 21.32], [6.808, 39.719, 25.218], [8.802, 35.299, 25.218], [6.208, 30.88, 25.218], [8.201, 26.46, 25.218], [5.607, 22.04, 25.218], [9.402, 44.138, 25.218], [8.105, 41.929, 28.967], [5.511, 37.509, 28.967], [7.505, 33.09, 28.967], [4.911, 28.67, 28.967], [6.904, 24.25, 28.967], [4.31, 19.831, 28.967]]}, "work_of_adhesion_is_capped": "The calculated work to part is larger than the metal's own work of cohesion, so the work of adhesion is the latter. The work to part is the interface's, and a margin of under about 0.1 J/m² doesn't settle which would break first.", "notes_on_the_results": {"warnings": ["The first layer's atoms have moved sideways against one another by 1.3 Å in rms, so that layer has turned or rearranged under the rest of the film, and the results are for that structure. In PET-MAD this placing takes 0.90 J/m² to part, against a median of 0.90 for all 16."]}, "run_times": ["search of a film's placings with PET-MAD (132 atoms): 161 s on 16 vCPUs (AMD EPYC).", "r²SCAN+rVV10 relaxation of a slab, 5 runs (24 to 132 atoms): 25 to 982 s each on 16 vCPUs (AMD EPYC, Intel Xeon)."]}